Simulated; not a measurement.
{"formula": "CrRh3Se4", "space_group": "P-43m", "property": "plasma frequency and Fermi velocity", "method": {"name": "r²SCAN", "program": "The DFT code and BoltzTraP2 26.3.1", "known_error": "In our tests on 28 metals, its plasma frequencies missed the measured ones by 13% in the median and were mostly too high, most of all in the magnets Fe and FeSn, at 1.7 and 2.6 times the measured."}, "notes": ["BoltzTraP2 interpolated the bands from 165 irreducible k-points. The sums over the Fermi surface are at 300 K, without spin–orbit coupling, averaged over magnetic domains. The plasma frequency is Drude's, unscreened. All electrons are taken to have one mean free path λ, which isn't calculated. Correlations that make electrons heavier are left out.", "These are the figures of the magnetic order that is given, and can change much with that order.", "The remaining notes are on the crystal's structure and ground state.", "Without a U, r²SCAN can turn an insulating sulfide or selenide with moments into a metal, as r²SCAN did GaV₄S₈ in our tests, though most such metals had no gap in HSE06 either.", "r²SCAN can give a metal moments that are too large, or that the real one lacks, and can choose the wrong order."], "caution": "The crystal's structure or ground state is in some doubt; see the notes after the results.", "structure": {"cell": {"a": 5.592}, "sites": [["Cr", "1a", 0, 0, 0], ["Rh", "3d", 0.5, 0, 0], ["Se", "4e", 0.2457, 0.2457, 0.2457]], "relaxed_in": "r²SCAN", "starting_structure": "a calculated one from the Alexandria database"}, "values": {"plasma_frequency_eV": 1.82, "rms_fermi_velocity_1e5_m_per_s": 2.61, "resistivity_times_mean_free_path_1e-16_ohm_m2": 41.2}, "ground_state": {"method": "r²SCAN", "program": "dft", "energy_above_hull_meV_per_atom": 199, "magnetic_order": "antiferromagnetic", "kind_of_order_is_decided_in_this_method": false}, "notes_on_the_results": {"notes": ["On their own k-mesh, these sums have 0.41 states per eV and atom at the Fermi level.", "The remaining notes are on the crystal's structure and ground state.", "The magnetic order is undecided, since the lowest states are too close to rank with confidence."]}, "run_times": {"this_property": ["r²SCAN single point with band energies, 5 runs (16 atoms, 432 k-points, spin-polarised): from 54 s (bands at 32 k-points) to 3.2 min (bands at 320 k-points) on 16 vCPUs (AMD EPYC), summing to 9.7 min.", "BoltzTraP2, band interpolation and Boltzmann transport, 3 runs (16 atoms, 14 bands): from 4 s (32 irreducible k-points) to 4 s (165 irreducible k-points) on 4 vCPUs (AMD EPYC), summing to 12 s.", "Together these used 2.6 vCPU-hours."]}}